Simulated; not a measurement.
{"formula": "Cs2CoPdO4", "space_group": "C2/m", "property": "altermagnetism and spin splitting", "method": {"name": "r²SCAN+U+rVV10 (U = 2.3 eV on Co)", "program": "dft", "known_error": "Its classing of a given order agreed with a second analysis for all 137 antiferromagnets in our tests, so it is as sure as the calculated order and structure."}, "notes": ["These values belong to the calculated collinear order, which may well not be the real one, and another order would have others.", "The remaining notes are on the crystal's structure and ground state.", "In our tests on oxides, the gap in r²SCAN with a U missed measured ones by 0.5 eV on average, and was about as often too wide as too narrow.", "r²SCAN+U+rVV10 can choose the wrong magnetic order, or give one to a crystal that really has none.", "With a U, an order of the d orbitals can distort a crystal far more than it really does."], "structure": {"cell": {"a": 7.475, "b": 12.473, "c": 4.978, "beta": 130.33}, "sites": [["Cs", "4g", 0, 0.3131, 0], ["Co", "2a", 0, 0, 0], ["Pd", "2d", 0, 0.5, 0.5], ["O", "8j", 0.2262, 0.0994, 0.2408]], "relaxed_in": "r²SCAN+U+rVV10 (U = 2.3 eV on Co)", "starting_structure": "a calculated one from the Alexandria database"}, "values": {"is_altermagnet": false, "largest_spin_moment_within_a_sphere_μB": 1.97}, "ground_state": {"method": "r²SCAN+U+rVV10", "program": "dft", "energy_above_hull_meV_per_atom": 93, "magnetic_order": "antiferromagnetic"}, "notes_on_the_results": {"notes": ["In the calculated order, spins are opposed in all of the Co–Co pairs at 4.98 Å and in all at 5.70 Å. The real crystal's pattern can be another.", "It isn't an altermagnet, since a translation takes one spin's atoms to the other's, which makes the two spins' bands the same at every k-point. None of the orders that were searched is one.", "The remaining notes are on the crystal's structure and ground state.", "The crystal's relaxation began in space group Fddd with 16 atoms in the primitive cell, and didn't keep that symmetry."]}}